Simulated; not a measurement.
{"formula": "TiVFeRu", "space_group": "P4mm", "property": "magnetocrystalline anisotropy and orbital moments", "method": {"name": "r²SCAN with spin–orbit coupling, in the projected form, by second variation, summed by tetrahedra", "program": "dft", "known_error": "On 20 ferromagnetic metals in our tests, given their measured structures and orders, it had the measured easy direction for 16 and the anisotropy constant within a factor of two for 10, but another order can reverse its sign. r²SCAN has no unique form for spins that can tilt. On 60 random magnets with small cells, in the DFT code but with smearing, older PAW data and coarser k-meshes, the spin–orbit part in its multicollinear form, which we trust less, differed from the projected form's by a median of 21%, and had the other sign for 6. In the projected form, second variation came within 10% of self-consistent runs for 56 of the 58 of those that had both."}, "notes": ["In the calculated order, spins are opposed in all of the Fe–V pairs at 2.53 Å and in none of the Fe–Fe pairs at 2.99 Å. The real crystal's pattern can be another.", "The anisotropy is for 0 K, and includes the dipolar energy. We haven't tested the orbital moments against measurements.", "The remaining notes are on the crystal's structure and ground state.", "r²SCAN puts the magnetic metals Cr, Fe and Co too low in energy beside many of their compounds, so one that has been made can seem unstable, most of all where that element is among its competing phases.", "r²SCAN can give a metal moments that are too large, or that the real one lacks, and can choose the wrong order."], "caution": "Some of these results are doubtful; see the notes after them.", "structure": {"cell": {"a": 2.992, "c": 5.971}, "sites": [["Ti", "1a", 0, 0, 0], ["V", "1a", 0, 0, 0.4851], ["Fe", "1b", 0.5, 0.5, 0.254], ["Ru", "1b", 0.5, 0.5, 0.7363]], "relaxed_in": "r²SCAN", "starting_structure": "a calculated one from the Alexandria database"}, "values": {"anisotropy_constant_MJ_per_m3": -0.05, "anisotropy_energy_meV_per_magnetic_atom": -0.0083, "easy_plane_at_right_angles_to": "c", "direction_is_clear_of_the_k_point_error": true, "spin_magnetisation_T": 0.17, "orbital_moments_μB": {"spins along c": {"Ti": -0.011, "V": -0.01, "Fe": 0.033, "Ru": 0.011}, "spins along a": {"Ti": -0.013, "V": -0.014, "Fe": 0.033, "Ru": 0.01}}}, "ground_state": {"method": "r²SCAN", "program": "dft", "energy_above_hull_meV_per_atom": 124, "magnetic_order": "ferrimagnetic"}, "notes_on_the_results": {"notes": ["Spin–orbit coupling is added to the collinear state by second variation. In r²SCAN the spin moments within atomic spheres are Ti −0.35, V −0.66, Fe 1.99, Ru 0.16 μB. The magnetic atoms are taken to be those of V and Fe.", "The spins lie in the plane at right angles to c. Along c they cost 0.0083 meV per magnetic atom more, so K = −0.050 MJ/m³, to within about 0.025 from the k-points and how they are summed.", "In meV per magnetic atom, the energy along a less that along c is made of −0.0024 from spin–orbit coupling in second variation with smearing, +0.0020 from removing the smearing and −0.0079 from the dipolar fields between the atoms (without a sample's shape). Half the change in each element's spin–orbit energy is Ti +0.0026, V −0.0029, Fe −0.0288, Ru +0.0275. That splits what two elements cause together equally between them, and would add up to the first part if second order were exact. The shares leave out what removing the smearing adds, so they are at best a rough guide to which element causes the anisotropy.", "Orbital moments are means over a site's atoms, projected on orthogonalised (Löwdin) atomic orbitals, in second variation, and positive where parallel to the atom's spin.", "The anisotropy field 2|K|/M would be 0.72 T, but no field, magnetic hardness or energy product is given as a value where μ₀M is under 0.2 T.", "The elements' parts nearly cancel, so second variation may be far off a self-consistent result.", "The dipolar part is summed over the spin density of the run without spin–orbit coupling. It leaves out each atom's field on itself, taking an atom to be all the points that lie nearest to it. With touching spheres as the atoms, it would be −0.0074 meV per magnetic atom, in place of −0.0079.", "In its projected form, r²SCAN sees the spin density only along the direction that is being tested, so a tilt of the spins away from that direction has no exchange field.", "The finest k-mesh has 9,464 points. The directions' energies are summed on it by tetrahedra, which have no smearing but converge more slowly with the k-mesh. The density, the spin and orbital moments and the elements' shares have a Gaussian smearing of 0.1 eV. The PAW data and the cutoff, of 561 eV, are the defaults of the DFT code."]}, "run_times": {"this_property": ["r²SCAN single point (4 atoms, 1,183 k-points, spin-polarised): 22 s on 4 vCPUs (Intel Xeon).", "NumPy and SciPy, dipolar sum over the spin density: 2 s on 4 vCPUs (Intel Xeon).", "r²SCAN single point with force-theorem magnetic anisotropy, continued from the converged state (4 atoms, 1,183 k-points, 9,464-point k-mesh for the non-self-consistent bands, spin-polarised): 2.9 min on 4 vCPUs (Intel Xeon).", "Together these used 13 vCPU-minutes."]}}